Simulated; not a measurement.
{"formula": "K2LaPuO4", "space_group": "P2/m", "property": "altermagnetism and spin splitting", "method": {"name": "r²SCAN+U (U = 1 eV on Pu)", "program": "dft", "known_error": "Its classing of a given order agreed with a second analysis for all 137 antiferromagnets in our tests, so it is as sure as the calculated order and structure."}, "notes": ["The values leave out spin–orbit coupling.", "The remaining notes are on the crystal's structure and ground state.", "The moments on plutonium are the spins alone, without the orbital moment, which opposes the spin and is usually as large or larger. The real moments on plutonium, and their order, may be quite different, or they may vanish. With five 5f electrons plutonium's real moment is about 1 μB at most, and with six it is zero, so a larger spin here doesn't mean a larger real moment.", "With spin–orbit coupling a gap in r²SCAN+U is usually too narrow, so it needn't be nearer the real one than the gap without.", "r²SCAN+U can choose the wrong magnetic order, or give one to a crystal that really has none."], "values": {"is_altermagnet": false, "largest_spin_moment_within_a_sphere_μB": 4.43}, "structure": {"cell": {"a": 6.359, "b": 3.654, "c": 6.569, "beta": 109.08}, "sites": [["K", "1a", 0, 0, 0], ["K", "1e", 0.5, 0.5, 0], ["La", "1f", 0, 0.5, 0.5], ["Pu", "1g", 0.5, 0, 0.5], ["O", "2m", 0.2363, 0, 0.6935], ["O", "2n", 0.2753, 0.5, 0.3091]], "relaxed_in": "r²SCAN+U (U = 1 eV on Pu)", "starting_structure": "a calculated one from the Alexandria database"}, "ground_state": {"method": "r²SCAN+U", "program": "dft", "energy_above_hull_meV_per_atom": 2, "magnetic_order": "antiferromagnetic"}, "notes_on_the_results": {"notes": ["In the calculated order, spins are parallel out to 3.65 Å, and opposed in all of the Pu–Pu pairs at 6.36 Å and in all at 6.57 Å. The real crystal's pattern can be another.", "It isn't an altermagnet, since a translation takes one spin's atoms to the other's, which makes the two spins' bands the same at every k-point. None of the orders that were searched is one."]}}